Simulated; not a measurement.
{"formula": "Hf2Pt2Sn", "space_group": "P4/mbm", "property": "relaxed structure and formation energy", "method": {"name": "r²SCAN", "program": "our DFT code", "known_error": "On alloys and other crystals with few anions or none in our tests, it missed measured formation enthalpies by 0.05 eV per atom and volumes by 1.5% on average. Its competing phases and elements may have used any of our builds. Put on one zero, their energies agreed within 0.13 meV per atom in nine of ten, but about one magnetic run in fifty ended in another state."}, "notes": ["A learned potential took the relaxation's first steps, and DFT finished it. No distortion of lower symmetry was looked for, except any that an order of spins or orbitals brings, so the crystal may be unstable against one.", "The values with spin–orbit coupling rest on a further run, with no atom moved. All the others leave it out. In our tests on six compounds, our DFT code and VASP differed by 0.01 eV per atom on average in the coupling's effect on the formation energy.", "The hull is built from a list of measured and predicted phases of these elements, in the same method. Most of those were relaxed by a learned potential and then loosely by DFT, which in a few left the potential's cell as it was.", "In our tests the cohesive energies of 22 transition metals missed by 0.4 eV per atom on average, and a compound carries its elements' errors in proportion.", "The states at the Fermi level are averaged over about 0.1 eV.", "The formation energy is relative to hcp Hf, fcc Pt and grey Sn.", "r²SCAN puts grey tin, the reference for Sn, about 0.1 eV per atom too far below white tin, the metal (against the real difference in Mehl et al., arXiv:2010.07168). So a metal's formation energy can be about 0.1 eV too high for each Sn atom, as our fit to measured intermetallics also finds, with a wide scatter. That changes its energy above the hull only where elemental Sn is a competing phase."], "structure": {"cell": {"a": 7.5, "c": 3.413}, "sites": [["Hf", "4g", 0.1664, 0.6664, 0], ["Pt", "4h", 0.3694, 0.8694, 0.5], ["Sn", "2b", 0, 0, 0.5]], "relaxed_in": "r²SCAN", "before_relaxation": {"source": "a calculated one from the Open Quantum Materials Database", "space_group": "P4/mbm", "cell": {"a": 7.542, "c": 3.42}, "sites": [["Hf", "4g", 0.1661, 0.6661, 0], ["Pt", "4h", 0.3696, 0.8696, 0.5], ["Sn", "2b", 0, 0, 0.5]]}}, "values": {"formation_energy_eV_per_atom": -0.98, "energy_above_hull_meV_per_atom": 159, "cohesive_energy_eV_per_atom": 6.45, "band_gap_eV": 0.0, "states_at_fermi_level_per_eV_per_atom": 0.37, "unenhanced_sommerfeld_coefficient_mJ_per_K2_per_mol_of_atoms": 0.87, "density_g_per_cm3": 14.98, "volume_Å3_per_atom": 19.2, "magnetic_order": "none", "formation_energy_with_spin_orbit_eV_per_atom": -0.969, "band_gap_with_spin_orbit_eV": 0.0, "states_at_fermi_level_with_spin_orbit_per_eV_per_atom": 0.37, "dimensions_of_bonding": 3, "is_polar": false, "nearest_neighbours_Å": {"Hf–Pt": 2.75, "Pt–Sn": 2.94}, "neighbours": {"Hf": "6 Pt (2 at 2.75 and 4 at 2.82 Å), 4 Sn at 3.28 Å and 3 Hf (2 at 3.41 and 1 at 3.53 Å)", "Pt": "6 Hf (2 at 2.75 and 4 at 2.82 Å), 1 Pt at 2.77 Å and 2 Sn at 2.94 Å", "Sn": "4 Pt at 2.94 Å, 8 Hf at 3.28 Å and 2 Sn at 3.41 Å"}, "lowest_mixture_of_other_formulas": [{"formula": "HfPtSn", "space_group": "F-43m", "share_of_atoms": 0.6, "formation_energy_eV_per_atom": -1.085, "structure_is_from": "OQMD"}, {"formula": "HfPt", "space_group": "Cmcm", "share_of_atoms": 0.4, "formation_energy_eV_per_atom": -1.221, "structure_is_from": "the Materials Project"}], "energy_above_that_mixture_meV_per_atom": 159}, "notes_on_the_results": {"notes": ["Another structure of this formula, one built by analogy in space group P4_2/mnm, lies 45 meV per atom below the crystal. That structure has a formation energy of −1.025 eV per atom and 19.0 Å³ per atom, and is listed with 20 atoms in its primitive cell. On its own mesh of k-points, that structure's gap is zero in r²SCAN.", "The relaxed crystal is itself among the listed phases, one built by analogy.", "No lower state came from starting with parallel spins."]}, "run_times": {"relaxation_and_ground_state": ["The learned potential PET-MAD, first guess at the structure, which DFT may not use (10 atoms): 16 s on 4 vCPUs (AMD EPYC).", "Our DFT code, r²SCAN single point, 5 runs (10 atoms): from 11 s (63 k-points, spin-polarised) to 76 s (192 k-points, spin-polarised, light settings) on 4 vCPUs (Intel Xeon), summing to 3.3 min.", "Our DFT code, r²SCAN relaxation (10 atoms, 192 k-points, 6 steps): 42 s on 4 vCPUs (Intel Xeon).", "Our DFT code, r²SCAN relaxation (10 atoms, 450 k-points, 4 steps): 17 s on 16 vCPUs (Intel Xeon).", "Our DFT code, r²SCAN single point with band energies (10 atoms, 224 k-points, bands at 138 k-points): 14 s on 16 vCPUs (Intel Xeon).", "Our DFT code, r²SCAN single point with density of states (10 atoms, 108 k-points, 864-point k-mesh for the density of states): 78 s on 4 vCPUs (Intel Xeon).", "Our DFT code, r²SCAN+SOC single point with density of states (10 atoms, 108 k-points, 864-point k-mesh for the density of states): 37 s on 16 vCPUs (Intel Xeon).", "Together these used 41 vCPU-minutes."]}}